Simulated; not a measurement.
{"formula": "PbGdCuSe3", "space_group": "Cmcm", "property": "refractive index and optical absorption", "method": {"name": "r²SCAN+rVV10 by independent particles, moved to HSE06's gap, without excitons, local fields, phonons or spin–orbit coupling", "program": "dft", "known_error": "We have no test on magnets, and in our tests on 54 other crystals with direct gaps over 1.2 eV, it missed the refractive index measured below the gap by 3% on average."}, "notes": ["In a magnet one shift for all transitions is crude, and those within an ion's own shell, which colour many such crystals, are missing. If p, d or f levels of Pb form a band edge, spin–orbit coupling mixes them, which can brighten a weak or forbidden transition, though not one that parity forbids, and can shrink the spread between polarisations. r²SCAN+rVV10 misplaces the f levels of Gd, so the transitions from or to them are unreliable.", "The onsets share the error of HSE06's gap. In our tests on 56 compounds of Tl, Pb or Bi, HSE06 without spin–orbit coupling missed the measured gap by 0.5 eV on average, and was usually too wide.", "Coordinates of k are in the reciprocal axes of the conventional cell.", "The remaining notes are on the crystal's structure and ground state.", "The gap in r²SCAN+rVV10 is typically 20 to 30% too narrow, by our tests.", "With spin–orbit coupling a gap in r²SCAN+rVV10 is usually too narrow, so it needn't be nearer the real one than the gap without.", "r²SCAN+rVV10 can choose the wrong magnetic order, or give one to a crystal that really has none."], "caution": "Some of these results are doubtful; see the notes after them.", "values": {"refractive_index_at_long_wavelengths": 3.07, "electronic_permittivity": 9.42, "refractive_index_at_589_nm": 3.55, "refractive_index_at_589_nm_by_polarisation": {"along a": 3.77, "along b": 3.45, "along c": 3.42}, "birefringence_at_long_wavelengths": 0.178, "birefringence_at_589_nm": 0.346, "abbe_number": null, "onset_of_direct_absorption_at_1_per_μm_eV": 2.18, "onset_above_band_gap_eV": 0.15, "onset_of_direct_absorption_at_10_per_μm_eV": 2.77, "direct_absorption_at_589_nm_per_μm": 0, "efficiency_of_an_ideal_solar_cell_0.5_μm_thick_by_direct_absorption_percent": 17.2}, "structure": {"cell": {"a": 4.053, "b": 13.448, "c": 10.639}, "sites": [["Pb", "4c", 0, 0.2428, 0.25], ["Gd", "4a", 0, 0, 0], ["Cu", "4c", 0, 0.5308, 0.25], ["Se", "4c", 0, 0.9212, 0.25], ["Se", "8f", 0, 0.3581, 0.5688]], "relaxed_in": "r²SCAN+rVV10", "starting_structure": "a calculated one, made by putting other elements into a structure from the Materials Project or the Crystallography Open Database and relaxing it with the learned potential PET-OMat"}, "ground_state": {"method": "r²SCAN+rVV10", "program": "dft", "energy_above_hull_meV_per_atom": 2, "magnetic_order": "antiferromagnetic"}, "notes_on_the_results": {"notes": ["Every transition is moved up by 0.56 eV, which makes the least direct gap 2.11 eV, as in HSE06. The band gap in HSE06 is 2.03 eV, and without phonons nothing is absorbed between the two.", "The transition across r²SCAN+rVV10's least direct gap, at the zone-boundary point k = (0, 1, 0), is weak: its Kane energy 2|p|²/m is 0.51 eV, as a mean over polarisations (1.5 along a, 0.00 along b and 0.00 along c). The first transition at that point whose mean Kane energy is 1 eV or more lies 1.40 eV higher.", "Some polarisation reaches 1 per μm at 2.12 eV, and at 2.33 eV all of them do, a spread of 0.21 eV. By axis, it is first reached at 2.12 eV along a, 2.33 eV along b and 2.32 eV along c.", "Up to 9 eV, the mean ε₂, smoothed by 0.1 eV, has a peak of 16 at 3.8 eV.", "The mean index rises by 0.5035 from 656 to 486 nm, for an Abbe number of 5.1, which doesn't count, since the crystal absorbs at or near those wavelengths.", "Sunlight (AM1.5G) offers 13.9 mA/cm² above the band gap of 2.03 eV, of which a film 500 nm thick on a mirror, with no reflection at its front, absorbs 10.8 by direct transitions. With only the radiative loss of a perfect absorber with that gap, a film's efficiency would be 17.2%.", "Spin–orbit coupling, which is left out, narrows the band gap by an estimated 0.37 eV, and may move the onsets by as much. The absorption at 589 nm could then be much stronger. A solar cell's efficiency could be far from this one."]}, "run_times": {"this_property": ["HSE06 single point with band energies (12 atoms, 24 k-points, bands at 5 k-points, spin-polarised): 89 s on 16 vCPUs (Intel Xeon).", "r²SCAN+rVV10 single point with independent-particle optics (12 atoms, 144 k-points, 177 bands, k·p interpolation between the k-points, spin-polarised): 50 s on 16 vCPUs (AMD EPYC).", "r²SCAN+rVV10 single point with independent-particle optics (12 atoms, 144 k-points, 1 k-point for the optics, 45 empty bands, spin-polarised): 57 s on 16 vCPUs (AMD EPYC).", "Together these used 52 vCPU-minutes."]}}